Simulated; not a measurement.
{"formula": "AgPdTe3", "space_group": "P-1", "property": "band gap", "method": {"name": "HSE06, without phonons or spin–orbit coupling, but for the values that name the coupling", "program": "dft", "known_error": "In our tests HSE06 closed several narrow gaps, of up to 0.3 eV, and an optical one of 0.75 eV. A zero can also be false where the real crystal has a lower symmetry."}, "notes": ["The calculation keeps the crystal's symmetry, so it could miss a gap that needs orbitals or charges to order, or atoms to pair."], "values": {"band_gap_eV": 0.0, "band_gap_with_spin_orbit_eV": 0.0}, "structure": {"cell": {"a": 6.716, "b": 6.687, "c": 7.198, "alpha": 110.7, "beta": 98.81, "gamma": 113.88}, "sites": [["Ag", "2i", 0.1055, 0.3446, 0.4591], ["Pd", "2i", 0.3377, 0.8258, 0.1627], ["Te", "2i", 0.1243, 0.3481, 0.0803], ["Te", "2i", 0.2686, 0.0232, 0.5269], ["Te", "2i", 0.471, 0.7347, 0.8279]], "relaxed_in": "r²SCAN+rVV10", "starting_structure": "a calculated one from the Alexandria database"}, "ground_state": {"method": "r²SCAN+rVV10", "program": "dft", "energy_above_hull_meV_per_atom": 57, "band_gap_eV": 0.0, "band_gap_with_spin_orbit_eV": 0.0, "magnetic_order": "none"}, "notes_on_the_results": {"notes": ["When HSE06 is made self-consistent with spin–orbit coupling, there is still no gap."]}, "run_times": {"this_property": ["HSE06 single point with band energies (10 atoms, 4×4×4 k-mesh, bands at 8 k-points): 36 s on 16 vCPUs (AMD EPYC).", "HSE06 single point (10 atoms, 4×4×4 k-mesh): 28 s on 16 vCPUs (AMD EPYC).", "r²SCAN+SOC single point with band energies (10 atoms, 5×5×5 k-mesh, with a search for the band edges over many further k-points): 31 s on 16 vCPUs (AMD EPYC).", "HSE06+SOC single point (10 atoms, 4×4×4 k-mesh): 3.6 min on 16 vCPUs (AMD EPYC).", "r²SCAN single point (10 atoms, 48 k-points): 23 s on 4 vCPUs (Intel Xeon).", "r²SCAN single point (10 atoms, 392 k-points): 21 s on 16 vCPUs (AMD EPYC).", "r²SCAN single point with band energies (10 atoms, 180 k-points, bands at 502 k-points): 27 s on 16 vCPUs (AMD EPYC).", "Together these used 97 vCPU-minutes."]}}